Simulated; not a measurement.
{"film": "amorphous InGaZnO₄ of low density (4.75 g/cm³)", "defect": "one added H", "method": "Plane-wave PAW DFT in VASP 6.6.1, with the potentials In_d, Ga_d_GW, Zn, O and H, at 450 eV, in a periodic amorphous cell of about 72 metal atoms, made self-consistent at the one k-point (¼, ¼, ¼). Each run begins with a rough one in PBEsol, which in a charged cell gives a BRMIX warning, as it starts from neutral atoms. Every run is a single point at a structure that r²SCAN relaxed in our DFT code, in a cell that a learned potential had quenched. A defect's structure is a minimum from a search about one site. It needn't be the lowest there, nor its charge the stable one. The cell has one defect for about 100 O, and a uniform background cancels any charge. Its O are matched to the perfect film's by the least movement, which also names any vacant site, and a distance from the defect is from the nearest of that site and its H. r²SCAN and LAK are meta-GGAs, and HSE06 is a screened hybrid. A shift is a core electron's binding energy, as XPS sees it, less its element's mean in the perfect cell. An initial-state shift has no hole, and is that of the depth of r²SCAN's 1s level, for the metals too. A shift with the hole comes from the cost in total energy of taking an electron from one atom's O 1s, In 3d, Ga 2p or Zn 2p shell and out of the cell, while the valence electrons relax, without spin, and the atoms and the other core electrons are held. That cost less the 1s level's depth is set against its mean over eight O, or two atoms of that metal, drawn at random from the perfect cell, and the difference is added to the initial-state shift. A defect's cell is aligned with the perfect one on the levels of the half of the atoms that lie furthest from the defect. The atoms described are any hydroxyl's O, the nearest metal to any H on metal and, where electrons are trapped, the nearby metal or pair of metals whose spheres gain most s electrons in r²SCAN. Beside an H, those must also match the metals that hold the electrons in our DFT code. If that leaves no O or no metal, the most changed one is added, which is that within 4 Å whose 1s level the defect moves most, up or down. In, Ga and Zn count as bonded to O within 2.65, 2.35 and 2.5 Å, and to H within 2.45, 2.2 and 2.25, and H to O within 1.3.", "film's_making": "The film is modelled by 8 cubic, periodic and stoichiometric cells of 168 atoms, with no surface and no hydrogen of their own. A learned potential cooled each from a melt, at 10 K/ps from 1,900 to 700 K, in a swollen box that it then released, which left it less dense, with wider voids. r²SCAN relaxed the cells to zero pressure, though a cube keeps a shear stress of about 1 GPa, and aged them: it put a vacancy (neutral, and +2) or a proton at each O, or a hydride beside each metal atom, relaxed, undid that and relaxed again, and kept any form that was over 0.04 eV lower with no O–O or metal–metal bond. A wider search can still find lower ones. A sputtered or ALD film isn't made so, and its structure may differ.", "known_errors": "An initial-state shift can have the wrong sign beside a defect: in our first 450 or so defects, r²SCAN's hole added 0.4 to 1.0 eV at a hydroxyl, and took 0.3 to 1.0 eV from a metal with trapped electrons, 0.2 ± 0.1 from a hydride's metal and 0.1 ± 0.2 from an O beside a vacancy. Beside a charged defect that was alone, with no free carriers, the shifts would be roughly 0.2 eV higher for each positive charge and lower for each negative one, which can be 100% of them, and that isn't added. The few drawn atoms leave the zero of the shifts with a hole unsure by about 0.04 eV, or 8% of a shift of 0.5 eV. In five defects' cells, a cutoff of 600 eV or four k-points moved r²SCAN's shifts by at most 0.01 eV, or 2% of their mean size. Between gases, such shifts were within about 5% of those of PySCF with all electrons, though each metal had only two or three gases. No larger cell was tried, and no second code has repeated a film.", "lab_check": "Against hydroxyls' measured O 1s shifts in eight crystalline hydroxides and oxyhydroxides, r²SCAN's were 14% (0.16 eV) off on average, mostly too small, which passes our bar of 25%. LAK's and HSE06's were 12% off. In amorphous InGaZnO₄, ZnGa₂O₄ and ZnAl₂O₄, seven separations of O 1s from a metal's line, less the same in that metal's own oxide, were 92% (0.23 eV) off in r²SCAN, which misses that bar, though the sources themselves scatter by 0.1 to 0.3 eV. The shifts of metal–metal bonds in GaSe and InSe had the right sign and were 33% too small, but are too few for a test. No shift at a vacancy or a hydride was checked.", "series": "XPS shifts: added H atoms in amorphous InGaZnO₄ of low density (4.75 g/cm³)", "cell": {"name": "cell 5, site 103", "atoms_with_no_defect": "In24 Ga24 Zn24 O96", "side_Å": 13.77, "film's_density_g/cm³": 4.75}, "charge": "−1", "hydrogen_is": "a hydroxyl", "atoms_within_4_Å_of_the_defect_or_described_below,_by_their_numbers_in_this_cell,_xyz_in_Å": "H 168: 0.00 0.00 0.00; O 164: -0.76 -0.50 0.43; O 160: 1.15 0.52 -0.96; Ga 30: -1.97 0.63 1.25; Zn 52: 2.43 -0.33 0.23; In 21: 0.11 -0.43 -2.50; O 141: -2.01 -0.32 -2.17; Zn 64: 1.49 2.39 -1.01; In 8: -1.23 -2.71 -0.40; O 103: 0.33 -2.50 -1.73; In 20: -0.64 -1.59 2.63; O 79: 2.57 0.81 1.89; O 148: -1.41 2.35 1.84; O 152: 2.47 -2.36 0.25; O 167: -3.31 1.15 0.19; O 142: -2.09 -0.04 2.95; Ga 36: 1.63 -2.68 1.92; O 100: -2.13 -2.70 1.42; O 136: 0.62 3.84 0.12; Ga 31: -3.59 0.57 -1.54", "about_this_form": ["In r²SCAN this form's highest filled level lies over the conduction edge or within 0.3 eV of it, so in a larger cell the band may take its electrons.", "Its H is bonded as at charge +1, and metals nearby trap the two further electrons. Except in Ga-rich films with no In, such forms nearly always lie over their site's form at +1 in HSE06, even with the Fermi level at the conduction edge."], "atoms": [{"line": "O 1s of atom 164", "is": "a hydroxyl's O", "neighbours_(and_how_many_O_each_metal_has)": "Ga at 1.85 Å (4 O), In at 2.40 Å (5 O), In at 2.46 Å (5 O); H at 1.009 Å", "from_the_defect_Å": 1.01, "in_the_perfect_film": "Ga at 1.83 Å (4 O), In at 2.15 Å (5 O), In at 2.25 Å (6 O)", "moved_from_there_Å": 0.44, "initial-state_shift_in_r²SCAN_eV": 0.83, "of_which_the_change_from_the_perfect_film_eV": 0.68, "shift_with_the_hole_eV": {"r²SCAN": 1.16, "LAK": 1.28, "HSE06": 1.16}}, {"line": "Ga 2p of atom 36", "is": "a metal with a share of the trapped electrons", "neighbours": "O at 1.84, 1.89 and 1.92 Å; nearest metal In at 2.62 Å", "from_the_defect_Å": 3.68, "in_the_perfect_film": "O at 1.79, 1.86, 1.86 and 1.94 Å; nearest metal Zn at 2.85 Å", "moved_from_there_Å": 0.57, "s_electrons_gained_in_r²SCAN": 0.11, "initial-state_shift_in_r²SCAN_eV": -0.3, "of_which_the_change_from_the_perfect_film_eV": -0.64, "shift_with_the_hole_eV": {"r²SCAN": -0.95, "LAK": -0.99, "HSE06": -1.04}}, {"line": "In 3d of atom 20", "is": "a metal with a share of the trapped electrons", "neighbours": "O at 2.13, 2.15, 2.19, 2.22 and 2.46 Å; nearest metal Ga at 2.62 Å", "from_the_defect_Å": 3.14, "in_the_perfect_film": "O at 2.05, 2.06, 2.08, 2.15 and 2.24 Å; nearest metal Ga at 2.78 Å", "moved_from_there_Å": 0.4, "s_electrons_gained_in_r²SCAN": 0.05, "initial-state_shift_in_r²SCAN_eV": -0.33, "of_which_the_change_from_the_perfect_film_eV": -0.45, "shift_with_the_hole_eV": {"r²SCAN": -0.78, "LAK": -0.8, "HSE06": -0.88}}], "other_atoms_within_4_Å": {"columns": "the atom (and its neighbours), its distance from the defect in Å, its initial-state shift in r²SCAN, and the change in that from the perfect film, in eV", "rows": ["O 160 (InZn2) 1.58 0.38 0.56", "Ga 30 (4 O) 2.41 0.32 0.04", "Zn 52 (4 O) 2.46 0.12 0.32", "In 21 (5 O) 2.54 0.21 0.14", "O 141 (In2Ga, was In3Ga) 2.97 0.13 -0.27", "Zn 64 (4 O) 3.00 0.20 0.20", "In 8 (5 O, was 6 O) 3.00 0.19 0.08", "O 103 (In3Ga) 3.05 0.48 0.15", "O 79 (In2Zn2) 3.29 -0.30 -0.20", "O 148 (InGa2Zn) 3.30 0.60 -0.02", "O 152 (Ga2Zn2, was Ga2Zn) 3.43 -0.02 -0.18", "O 167 (InGa2) 3.51 0.27 0.00", "O 142 (InGaZn) 3.61 0.04 -0.03", "O 100 (In3) 3.72 -0.47 -0.16", "O 136 (InGaZn2) 3.89 0.09 0.04", "Ga 31 (4 O) 3.95 0.32 -0.13"]}, "initial-state_shifts_in_r²SCAN_of_the_cell's_95_O_other_than_a_hydroxyl's": {"mean_change_from_the_perfect_film_of_the_10_within_4_Å_eV": -0.01, "greatest_eV": {"here": 0.88, "at_the_same_sites_in_the_perfect_film": 0.91}, "number_over_+0.8_eV": {"here": 1, "at_the_same_sites_in_the_perfect_film": 2}}, "rough_addition_to_the_shifts_beside_the_defect_if_it_were_alone,_with_no_background_or_free_carriers,_as_a_point_charge_in_the_film's_calculated_static_permittivity_eV": -0.31, "mean_seconds_for_one_hole_on_16_vCPUs,_with_the_last_two_starting_from_r²SCAN's_orbitals": {"the start in PBEsol": 351, "r²SCAN": 546, "LAK": 600, "HSE06": 2489}, "run_times": ["r²SCAN ground state, with core levels and field gradients, in VASP, 2 runs (168 to 169 atoms): 716 to 758 s each on 16 vCPUs (Intel Xeon).", "single points with a core hole in r²SCAN, then LAK, then HSE06, in VASP, 3 runs (169 atoms): 3,371 to 4,345 s each on 16 vCPUs (AMD EPYC, Intel Xeon).", "LAK ground state, with core levels and field gradients, in VASP (169 atoms): 1,439 s on 16 vCPUs (Intel Xeon).", "HSE06 ground state, with core levels and field gradients, in VASP (169 atoms): 4,381 s on 16 vCPUs (AMD EPYC)."]}